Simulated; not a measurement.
{"material": "amorphous W₆₈Fe₁₆Mo₁₆", "nominal_atomic_percent": {"Fe": 16.0, "Mo": 16.0, "W": 68.0}, "how_its_cells_were_made": "The learned potential PET-OMat-S 1.0 cooled 6 melts of about 100 atoms (starting temperature 2800 to 2900 K) at 22 to 65 K/ps, with its pressure corrected to DFT's, to 45% of their starting temperature, and then to 300 K in a few ps. VASP, in r²SCAN at one k-point, with collinear spin from a ferromagnetic start, then relaxed each glass's atoms and volume at 0 K. So fast a quench leaves more disorder than a real glass has, and the composition may really crystallise or unmix.", "cell": "Number 6 of 6. One cell's values scatter about the glass's.", "atoms_in_the_cell": {"Fe": 16, "Mo": 16, "W": 68}, "structure": {"method": "A learned potential's quench, relaxed in r²SCAN by VASP.", "cubic_cell_side_angstrom": 11.58, "positions_angstrom": {"Fe": [[10.99, 2.66, 5.7], [4.76, 8.42, 1.26], [6.12, 0.49, 11.02], [11.1, 6.86, 0.03], [8.26, 6.48, 7.61], [9.07, 3.24, 1.99], [3.13, 8.39, 8.14], [10.19, 10.33, 4.61], [1.47, 7.34, 9.59], [10.91, 7.23, 8.67], [4.57, 2.16, 4.46], [7.5, 9.0, 8.18], [7.38, 4.78, 2.66], [2.07, 0.99, 11.22], [6.66, 7.85, 11.12], [4.31, 1.87, 0.14]], "Mo": [[2.8, 9.43, 2.73], [10.46, 5.31, 6.82], [3.65, 3.65, 6.65], [8.15, 10.31, 10.54], [11.03, 9.24, 10.72], [1.08, 4.68, 5.39], [10.24, 2.18, 8.23], [6.35, 5.5, 9.84], [9.88, 10.63, 1.73], [9.44, 2.92, 11.02], [1.64, 5.33, 10.98], [3.28, 5.94, 1.6], [2.8, 1.24, 2.43], [5.75, 5.81, 0.89], [0.57, 2.98, 3.2], [10.45, 5.12, 9.7]], "W": [[3.95, 0.31, 9.53], [0.39, 9.38, 8.08], [8.55, 3.69, 6.06], [4.94, 3.53, 2.2], [9.57, 10.77, 8.33], [3.98, 10.81, 0.64], [3.02, 4.19, 3.81], [2.09, 7.07, 3.96], [7.04, 7.36, 2.33], [8.37, 5.54, 0.11], [6.81, 3.09, 0.28], [9.99, 1.35, 3.68], [1.82, 8.01, 0.73], [3.55, 8.61, 5.47], [4.26, 4.35, 11.1], [5.57, 7.52, 8.32], [6.58, 11.53, 8.19], [0.4, 2.84, 10.2], [8.26, 0.94, 1.07], [3.95, 7.33, 10.68], [11.44, 8.64, 2.48], [5.53, 2.71, 9.19], [11.0, 6.99, 4.59], [10.35, 0.34, 10.74], [6.09, 0.3, 5.21], [3.73, 5.47, 8.76], [6.3, 7.69, 5.6], [0.78, 5.71, 2.36], [6.82, 10.01, 1.21], [11.39, 0.15, 6.36], [8.21, 4.03, 8.81], [5.37, 9.68, 10.02], [8.69, 8.61, 3.71], [0.65, 11.4, 3.42], [1.23, 5.0, 8.2], [9.03, 8.31, 0.8], [8.82, 7.55, 9.82], [7.98, 11.27, 3.54], [6.11, 5.09, 7.24], [9.73, 8.26, 6.6], [3.69, 6.1, 6.14], [4.99, 10.02, 7.0], [2.01, 1.71, 5.07], [5.63, 0.81, 2.23], [1.04, 10.66, 0.8], [11.0, 4.32, 0.82], [5.77, 4.58, 4.73], [1.18, 2.4, 7.41], [11.41, 1.54, 1.21], [8.75, 0.94, 6.17], [4.13, 1.13, 6.98], [7.3, 2.38, 3.73], [2.86, 2.83, 9.44], [2.18, 3.32, 0.94], [2.39, 9.78, 10.12], [1.13, 7.28, 6.71], [0.96, 9.4, 5.16], [8.01, 1.45, 9.58], [7.77, 10.0, 5.98], [0.77, 0.21, 9.16], [5.72, 9.56, 3.7], [2.31, 10.88, 7.12], [3.59, 11.14, 4.47], [4.78, 6.77, 3.56], [9.65, 6.26, 2.34], [6.35, 2.52, 6.6], [10.09, 4.38, 4.0], [8.25, 6.12, 4.91]]}}, "density": {"method": "The volume that VASP's r²SCAN gave after the learned potential's quench.", "known_error": "Against 31 measured amorphous metals it was 3% high on average, and its root-mean-square error in a change was 9%.", "g_per_cm3": 16.0}}